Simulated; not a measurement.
{"formula": "AuBe", "space_group": "P2_13", "property": "surface energy and work function", "of": {"face": "(1 1 1)", "terminations": ["3 Be, with 3 Au at 0.83 Å beneath it as cut", "Au, with Be at 0.20 Å beneath it as cut"]}, "method": {"name": "r²SCAN on a slab", "program": "dft", "known_error": "In our r²SCAN tests, work functions were 0.2 eV too low on average and up to 0.7 (37 faces of 16 crystals), and five elements' mean surface energies within 21% of measurement; compounds' are untested."}, "notes": ["The surface stress is rough: in our test on one face of a metal, it went from 0.8 to 1.9 N/m with the mesh and the thickness.", "The cut breaks 34.2 Au–Be (2.50 to 2.51 Å) and 15.8 Au–Au (2.90 Å) bonds per nm², for the two new faces together.", "The slab's two sides differ, so its energy and stress are their means, and any pair of numbers is in the order of the terminations.", "The slab is bare and stoichiometric. A learned potential (PET-OMat) chose its cut and starting positions, from which r²SCAN relaxed it, with its middle held. A reconstruction may have been missed, and no other thickness was tried.", "The values leave out spin–orbit coupling."], "caution": "Some of these results are doubtful; see the notes after them.", "structure": {"cell": {"a": 4.687}, "sites": [["Au", "4a", 0.0956, 0.0956, 0.0956], ["Be", "4a", 0.4039, 0.4039, 0.4039]], "relaxed_in": "r²SCAN", "starting_structure": "a measured one from the Crystallography Open Database", "slab": {"atoms": 32, "thickness_A": 10.8, "surface_cell": {"a": 6.63, "b": 6.63, "gamma": 60.0}}}, "values": {"mean_surface_energy_J_per_m2": 1.24, "work_function_eV": [4.54, 4.57], "mean_tensile_surface_stress_averaged_over_directions_N_per_m": 0.5, "outer_atoms_move_out_from_slab_middle_A": [{"Be": -0.47}, {"Au": -0.29}]}, "ground_state": {"method": "r²SCAN", "program": "dft", "energy_above_hull_meV_per_atom": 0, "magnetic_order": "none"}, "notes_on_the_results": {"notes": ["Relaxing forms new Be–Be bonds of 2.20 Å.", "It moves Be atoms by up to 1.3 Å, so the values are of a face that has rearranged, and may no longer end as it was cut.", "Another cut of this face gives 1.31 J/m², as the mean of its two sides.", "The remaining notes are on the crystal's structure and ground state.", "Learned potentials relaxed some other structures of this formula and put them higher, and DFT didn't calculate them, so one may still be lower."]}, "run_times": {"this_property": ["The learned potential PET-OMat, first guess at the structure, which DFT may not use (8 atoms): 9 s on 4 vCPUs (AMD EPYC).", "The learned potential PET-OMat, screening and relaxations of candidate slabs, 3 runs (at most 112 atoms): from 52 s (1 face) to 3.5 min (8 faces) on 16 vCPUs, summing to 5.3 min.", "r²SCAN relaxation in a fixed cell, 6 runs (cell with vacuum): from 25 s (32 atoms, 36 k-points, 5 steps) to 2.3 min (64 atoms, 24 k-points, 5 steps) on 16 vCPUs (AMD EPYC), summing to 7.4 min.", "r²SCAN single point, 8 runs: from 23 s (32 atoms, 81 k-points, cell with vacuum) to 2.7 min (64 atoms, 45 k-points, cell with vacuum) on 16 vCPUs (AMD EPYC), summing to 10 min.", "r²SCAN single point, 3 runs (8 atoms): from 40 s (2,016 k-points) to 86 s (1,944 k-points) on 4 vCPUs (AMD EPYC), summing to 3.2 min.", "Together these used 6.4 vCPU-hours.", "These runs were for 6 cuts of its faces together."]}}